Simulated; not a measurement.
{"material": "amorphous SiO₂/largely crystalline HfO₂ with an oxide layer of 75% Ba and 25% Ge", "family": "dipole layers between amorphous silica and largely crystalline hafnia", "design": {"dopant": "Ba", "codopant": "Ge", "share": 25}, "added_cations_1e14_per_cm2": {"Ba": 5.44, "Ge": 1.81}, "method": "Learned potentials made this structure. NEP89 quenched the two films, and PET-MAD relaxed them, and then, with every mass set to 25 u, melted the middle of the stack at 5000 K, held it at 3200 K for 4.5 ps, cooled it to 1400 K in 9 ps and then to 100 K, and relaxed it. r²SCAN at 500 eV (PAW, Γ point, dipole correction) then relaxed it for up to 12 steps, towards 0.12 eV/Å. Atoms tagged 0 stayed where the potentials put them, and those tagged 2 moved as one body. The undoped stacks' and crystalline oxides' values were calculated beforehand in the DFT code, with the same PAW files. A threshold shift is the vacuum step of a blank, which is the same stack with a layer of HfO₂, less this stack's.", "check_against_measurements": "This method missed its check: for six elements, differences between mean shifts were 0.32 V off, where 0.25 was allowed and predicting no change gives 0.44. That supports a large change's direction, and not its size. The other quantities are unchecked. No measured shift was compared for Ba. No measured shift was compared for Ge.", "limits": "There is no silicon channel, gate metal or fixed charge, and the layer was put at the interface by hand. The potentials have no explicit long-range electrostatics. PET-MAD's energies favour large dipoles more than r²SCAN's do, so it probably exaggerates differences between layers. The slab's free faces can set its gap. The melt's height is fixed by an assumed volume for each oxide, which the added thickness mostly repeats.", "note": "This is one small glass. Its step scatters from glass to glass by 0.6 to 1.2 V, depending on the layer, so only the mean of many is a prediction. A state's shares are as the DFT code divides it among the atoms, and another division would give other shares.", "zero_of_the_shifts": "The blank only adds HfO₂ to HfO₂, which should shift nothing, yet its vacuum step lies 0.26 ± 0.05 V from that of the stack with no layer, for an unknown cause. So the zero of these shifts is unsure by about that much, and those from the blank were mostly more negative than the measured ones.", "threshold_shift_of_all_cells_V": {"mean": -1.152, "standard_error": 0.093, "cells": 126, "mean_from_the_stack_with_no_layer": -0.889}, "r2SCAN": {"vacuum_step_hafnia_less_silica_eV": -0.096, "slab_gap_eV": 3.882, "highest_filled_state_shares": {"O": 0.96, "Si": 0.0, "Hf": 0.04, "Ba": 0.0, "Ge": 0.0}, "lowest_empty_state_shares": {"O": 0.65, "Si": 0.22, "Hf": 0.02, "Ba": 0.1, "Ge": 0.01}, "threshold_shift_V": -1.287, "largest_force_left_eV_per_angstrom": 0.08, "dopants": {"Ba": {"effective_coordination_number": 5.86, "oxygen_bond_angstrom": 2.712, "share_of_its_oxygens_on_Si": 0.4, "share_of_its_oxygens_on_Hf": 0.73}, "Ge": {"effective_coordination_number": 3.98, "oxygen_bond_angstrom": 1.751, "share_of_its_oxygens_on_Si": 0.25, "share_of_its_oxygens_on_Hf": 0.75}}, "Si_O_Si_bridges": 42, "oxygens_on_one_Si": 12, "O_O_bonds": 0}, "structure_from_the_learned_potentials": {"cell_angstrom": [10.5, 10.5, 30.0], "elements": "O O O O O O O O Si O Si O O O Si O Si O O Si O Si O O Si Si Si O O O Si O O O Si O Si O O O Si O O O O O O O O Si Si Si Si O Si O O O O Si O O Si O Si O Si O O O Si Si Hf O O Hf Hf O O O O Hf O O O O O Hf O Hf O O O O Hf O O Hf O Hf O Hf O O O O O O Hf O O O O Hf Hf Hf O Hf O O Hf O O O Hf O Hf O O O Hf Hf O O Hf O Hf O O O Hf O Hf O O O O O O Ba O Ge O O Ba Ba Ba Ba O Ba Ge O", "tags": "001010101101101100101000000111100101010101101000101000101111001110101011212122221212212111121121211212122211222212112122112122122122112111121211111111111111111111", "positions_angstrom": [[5.346, 7.885, 5.802], [6.791, 5.822, 6.203], [9.119, 8.059, 10.049], [0.037, 2.566, 7.018], [7.463, 5.823, 14.414], [3.437, 4.273, 8.437], [1.332, 4.752, 12.083], [1.665, 0.792, 6.05], [3.828, 9.244, 11.864], [6.949, 2.016, 10.472], [1.586, 2.216, 6.812], [7.012, 4.561, 9.884], [7.807, 7.663, 12.311], [2.336, 8.826, 7.548], [7.795, 0.764, 9.859], [2.362, 2.785, 10.703], [7.77, 0.373, 6.651], [4.191, 5.452, 6.178], [5.311, 3.901, 11.624], [1.474, 7.513, 8.025], [4.628, 2.625, 9.48], [8.383, 5.905, 6.472], [7.542, 0.557, 8.246], [5.347, 9.317, 7.998], [9.937, 8.491, 6.262], [5.214, 8.133, 9.113], [2.143, 9.734, 6.187], [9.802, 4.948, 10.157], [5.059, 9.422, 12.975], [4.213, 8.535, 10.353], [10.166, 0.42, 11.595], [5.153, 6.782, 8.198], [8.458, 3.424, 8.337], [0.909, 1.308, 12.066], [2.932, 2.97, 9.252], [6.949, 8.394, 14.603], [5.375, 6.476, 6.6], [7.398, 9.947, 10.751], [8.534, 5.994, 8.097], [2.815, 8.201, 12.511], [9.028, 3.075, 6.839], [3.044, 2.344, 13.18], [9.287, 4.636, 12.722], [8.937, 9.77, 6.352], [0.035, 6.871, 11.844], [9.098, 7.178, 5.725], [3.725, 9.862, 5.746], [1.899, 6.135, 7.245], [9.384, 0.959, 10.265], [8.52, 4.809, 9.208], [7.721, 8.345, 10.83], [2.922, 4.879, 7.006], [5.168, 9.394, 6.37], [10.449, 7.977, 7.716], [5.494, 9.175, 14.562], [0.84, 8.941, 5.483], [6.542, 7.701, 9.954], [0.321, 9.448, 11.334], [9.158, 0.584, 12.881], [2.469, 1.63, 11.883], [6.382, 10.398, 5.937], [2.355, 1.893, 8.198], [0.113, 7.97, 10.686], [3.283, 0.264, 11.516], [5.907, 3.307, 10.259], [8.192, 1.866, 6.142], [3.429, 2.36, 14.767], [2.261, 3.598, 6.214], [1.355, 7.455, 9.669], [8.988, 4.465, 5.988], [10.355, 5.216, 11.7], [8.025, 7.347, 13.92], [3.87, 2.462, 24.092], [5.332, 4.437, 20.507], [2.581, 4.215, 24.462], [6.235, 9.464, 20.066], [1.204, 4.214, 22.992], [0.082, 9.464, 22.696], [7.862, 5.957, 22.501], [7.856, 9.459, 22.501], [7.73, 3.849, 19.03], [3.867, 9.462, 24.093], [4.337, 10.074, 19.957], [5.335, 5.963, 22.694], [5.021, 7.712, 24.513], [1.589, 6.111, 17.019], [2.608, 9.462, 22.509], [5.911, 4.708, 18.373], [0.128, 2.337, 15.03], [6.36, 1.746, 16.191], [6.711, 3.849, 16.408], [7.826, 7.711, 24.454], [6.316, 0.917, 20.884], [0.457, 8.718, 19.157], [1.204, 7.715, 22.994], [1.849, 0.395, 18.358], [2.576, 0.712, 24.464], [2.501, 9.473, 19.903], [5.84, 7.727, 20.966], [3.872, 5.962, 24.09], [6.688, 1.436, 18.12], [6.456, 4.214, 22.987], [0.086, 10.249, 15.295], [10.267, 7.715, 24.517], [5.023, 4.213, 24.514], [2.578, 7.715, 24.465], [10.443, 5.505, 19.414], [2.804, 5.299, 19.364], [9.115, 9.462, 24.085], [2.612, 5.966, 22.508], [0.085, 2.464, 22.696], [5.331, 9.464, 22.697], [4.449, 3.369, 18.021], [9.117, 2.463, 24.086], [4.76, 7.651, 17.349], [9.798, 3.967, 18.488], [5.018, 0.713, 24.516], [1.127, 1.361, 16.722], [7.825, 0.715, 24.45], [10.265, 0.713, 24.514], [2.92, 4.544, 17.296], [6.15, 8.902, 18.178], [7.828, 4.215, 24.463], [2.402, 7.57, 20.633], [6.448, 0.714, 22.984], [7.859, 2.471, 22.502], [10.348, 0.225, 19.382], [0.088, 5.965, 22.701], [10.27, 4.212, 24.516], [9.697, 2.253, 19.718], [1.202, 0.714, 22.992], [9.117, 5.961, 24.088], [9.877, 0.757, 17.529], [5.172, 6.481, 19.004], [6.451, 7.714, 22.984], [1.32, 0.459, 20.825], [4.268, 6.163, 20.702], [1.093, 3.218, 17.652], [4.414, 8.276, 15.383], [2.61, 2.46, 22.51], [1.392, 6.806, 18.918], [5.332, 2.464, 22.696], [7.69, 1.854, 19.764], [8.337, 10.329, 19.659], [9.255, 4.77, 16.66], [2.787, 1.081, 15.537], [7.023, 6.395, 17.271], [5.034, 2.452, 14.847], [3.044, 8.205, 18.173], [3.829, 2.168, 20.213], [4.441, 5.709, 16.803], [7.672, 5.293, 16.111], [8.028, 1.456, 15.166], [9.433, 7.529, 14.639], [1.694, 8.401, 14.816], [3.454, 5.746, 11.494], [8.437, 9.05, 16.882], [0.469, 4.807, 14.72], [5.799, 10.447, 15.499], [7.215, 3.327, 13.14], [9.626, 1.006, 14.554], [2.779, 3.708, 15.426]]}, "structure_after_r2SCAN": {"cell_angstrom": [10.5, 10.5, 30.0], "elements": "O O O O O O O O Si O Si O O O Si O Si O O Si O Si O O Si Si Si O O O Si O O O Si O Si O O O Si O O O O O O O O Si Si Si Si O Si O O O O Si O O Si O Si O Si O O O Si Si Hf O O Hf Hf O O O O Hf O O O O O Hf O Hf O O O O Hf O O Hf O Hf O Hf O O O O O O Hf O O O O Hf Hf Hf O Hf O O Hf O O O Hf O Hf O O O Hf Hf O O Hf O Hf O O O Hf O Hf O O O O O O Ba O Ge O O Ba Ba Ba Ba O Ba Ge O", "tags": "001010101101101100101000000111100101010101101000101000101111001110101011212122221212212111121121211212122211222212112122112122122122112111121211111111111111111111", "positions_angstrom": [[5.346, 7.885, 5.802], [6.791, 5.822, 6.203], [9.112, 8.07, 10.008], [0.037, 2.566, 7.018], [7.21, 5.901, 14.287], [3.437, 4.273, 8.437], [1.248, 4.754, 12.117], [1.665, 0.792, 6.05], [3.755, 9.309, 11.792], [6.913, 2.026, 10.458], [1.586, 2.216, 6.812], [7.009, 4.558, 9.875], [7.77, 7.668, 12.246], [2.336, 8.826, 7.548], [7.769, 0.783, 9.847], [2.276, 2.836, 10.664], [7.77, 0.373, 6.651], [4.191, 5.452, 6.178], [5.249, 3.942, 11.576], [1.474, 7.513, 8.025], [4.604, 2.601, 9.48], [8.383, 5.905, 6.472], [7.542, 0.557, 8.246], [5.347, 9.317, 7.998], [9.937, 8.491, 6.262], [5.214, 8.133, 9.113], [2.143, 9.734, 6.187], [9.832, 4.955, 10.108], [5.022, 9.526, 12.847], [4.189, 8.56, 10.316], [10.1, 0.429, 11.55], [5.153, 6.782, 8.198], [8.458, 3.424, 8.337], [0.814, 1.342, 12.037], [2.932, 2.97, 9.252], [6.922, 8.53, 14.483], [5.375, 6.476, 6.6], [7.373, 9.953, 10.708], [8.534, 5.994, 8.097], [2.742, 8.294, 12.472], [9.028, 3.075, 6.839], [2.94, 2.407, 13.109], [9.147, 4.74, 12.626], [8.937, 9.77, 6.352], [0.018, 6.895, 11.814], [9.098, 7.178, 5.725], [3.725, 9.862, 5.746], [1.899, 6.135, 7.245], [9.359, 0.985, 10.206], [8.52, 4.809, 9.208], [7.714, 8.362, 10.784], [2.922, 4.879, 7.006], [5.168, 9.394, 6.37], [10.449, 7.977, 7.716], [5.429, 9.227, 14.423], [0.84, 8.941, 5.483], [6.54, 7.697, 9.928], [0.293, 9.48, 11.274], [9.036, 0.526, 12.78], [2.363, 1.67, 11.824], [6.382, 10.398, 5.937], [2.355, 1.893, 8.198], [0.103, 7.993, 10.661], [3.193, 0.323, 11.426], [5.878, 3.322, 10.242], [8.192, 1.866, 6.142], [3.166, 2.206, 14.705], [2.261, 3.598, 6.214], [1.353, 7.465, 9.661], [8.988, 4.465, 5.988], [10.303, 5.248, 11.668], [7.915, 7.377, 13.851], [3.374, 2.63, 23.863], [5.045, 4.573, 20.37], [2.086, 4.383, 24.233], [5.92, 9.635, 19.834], [0.709, 4.382, 22.763], [-0.413, 9.632, 22.466], [7.367, 6.125, 22.272], [7.361, 9.627, 22.272], [7.443, 3.974, 18.922], [3.371, 9.63, 23.864], [4.022, 10.228, 19.612], [4.84, 6.131, 22.465], [4.525, 7.88, 24.284], [1.311, 6.202, 16.804], [2.113, 9.63, 22.28], [5.631, 4.768, 18.258], [-0.166, 2.393, 14.785], [6.148, 1.757, 16.136], [6.451, 3.887, 16.26], [7.331, 7.879, 24.224], [5.909, 1.057, 20.688], [0.153, 8.843, 18.795], [0.708, 7.883, 22.765], [1.544, 0.539, 18.057], [2.08, 0.88, 24.234], [2.195, 9.629, 19.503], [5.423, 7.906, 20.722], [3.377, 6.13, 23.861], [6.389, 1.589, 18.074], [5.96, 4.381, 22.758], [-0.26, 10.271, 15.301], [9.772, 7.883, 24.288], [4.527, 4.38, 24.285], [2.083, 7.883, 24.236], [10.114, 5.684, 19.2], [2.467, 5.387, 19.164], [8.62, 9.63, 23.856], [2.117, 6.134, 22.279], [-0.411, 2.632, 22.467], [4.836, 9.632, 22.468], [4.159, 3.471, 17.929], [8.622, 2.631, 23.856], [4.566, 7.698, 17.129], [9.506, 4.063, 18.372], [4.523, 0.881, 24.287], [0.886, 1.629, 16.488], [7.33, 0.883, 24.221], [9.77, 0.881, 24.285], [2.644, 4.621, 17.204], [5.944, 8.953, 17.991], [7.333, 4.383, 24.234], [2.208, 7.727, 20.262], [5.953, 0.882, 22.755], [7.363, 2.639, 22.272], [10.031, 0.466, 19.13], [-0.408, 6.133, 22.472], [9.774, 4.379, 24.287], [9.397, 2.415, 19.675], [0.706, 0.882, 22.763], [8.621, 6.129, 23.858], [9.587, 1.202, 17.342], [4.841, 6.546, 18.791], [5.956, 7.882, 22.755], [0.993, 0.585, 20.541], [3.912, 6.336, 20.483], [0.806, 3.393, 17.615], [4.375, 8.21, 15.121], [2.115, 2.628, 22.281], [1.088, 6.926, 18.661], [4.837, 2.632, 22.467], [7.38, 2.038, 19.748], [8.055, 10.522, 19.511], [8.968, 4.823, 16.53], [2.452, 0.854, 15.249], [6.727, 6.463, 17.106], [4.729, 2.432, 14.905], [2.795, 8.347, 17.769], [3.451, 2.299, 20.07], [4.13, 5.751, 16.566], [7.391, 5.34, 15.976], [7.745, 1.503, 14.98], [9.296, 7.444, 14.631], [1.662, 8.673, 14.918], [3.4, 5.813, 11.683], [8.348, 8.919, 16.871], [0.25, 4.94, 14.668], [5.585, 10.461, 15.439], [7.13, 3.394, 13.122], [9.348, 1.001, 14.47], [2.339, 3.353, 15.55]]}, "run_times": ["melt and quench of 2 cells with the learned potential PET-MAD, 64 runs (162 atoms): 2,371 to 5,927 s each on 4 vCPUs (AMD EPYC, Intel Xeon).", "r²SCAN relaxation, 126 runs (162 atoms): 121 to 983 s each on 16 vCPUs (AMD EPYC, Intel Xeon).", "HSE06 single point, 4 runs (162 atoms): 377 to 1,024 s each on 16 vCPUs (AMD EPYC, Intel Xeon).", "r²SCAN relaxation (162 atoms): 635 s on 16 vCPUs (AMD EPYC)."]}